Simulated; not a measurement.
{"formula": "In2GeS4", "space_group": "C2/m", "property": "effective masses", "method": {"name": "r²SCAN without spin–orbit coupling or phonons, as the bare bands' conductivity masses, averaged over each edge's carriers at 300 K", "program": "The DFT code and BoltzTraP2 26.3.1", "known_error": "In our tests against HSE06 with spin–orbit coupling, r²SCAN's mean masses were 8% off for the electrons of 12 semiconductors and 13% off for the holes of nine, which were mostly too light."}, "notes": ["A carrier's mass is the harmonic mean over directions.", "The distance to the next band is the least at one k-point, among the states within 0.1 eV of the edge.", "Coordinates of k are in the reciprocal axes of the conventional cell."], "caution": "Some of these results are doubtful; see the notes after them.", "structure": {"cell": {"a": 13.735, "b": 3.85, "c": 6.51, "beta": 114.57}, "sites": [["In", "4i", 0.2741, 0, 0.2865], ["Ge", "2a", 0, 0, 0], ["S", "4i", 0.1263, 0, 0.4474], ["S", "4i", 0.3612, 0, 0.007]], "relaxed_in": "r²SCAN", "starting_structure": "a calculated one from the Alexandria database"}, "values": {"electron_mass_mₑ": 0.29, "electron_masses_by_direction_mₑ": {"at 4° from a": 0.18, "along b": 0.37, "at 4° from the normal to the ab plane": 0.44}, "electron_density_of_states_mass_mₑ": 0.58, "effective_density_of_conduction_states_at_300_K_per_cm3": 1.1e+19, "conduction_bottom_at": "zone-boundary point k = (0.5, 0.5, −0.5)", "distance_to_the_next_conduction_band_eV": 0.94, "hole_mass_mₑ": 0.44, "hole_masses_by_direction_mₑ": {"at 2° from a": 0.31, "along b": 0.32, "at 2° from the normal to the ab plane": 2.8}, "hole_density_of_states_mass_mₑ": 1.3, "effective_density_of_valence_states_at_300_K_per_cm3": 3.9e+19, "valence_top_at": "near k = (0, 0.22, 0.5)", "distance_to_the_next_valence_band_eV": 1.04}, "ground_state": {"method": "r²SCAN", "program": "dft", "energy_above_hull_meV_per_atom": 80, "magnetic_order": "none"}, "notes_on_the_results": {"notes": ["HSE06 puts the valence top at zone-boundary point k = (1, 0, −0.5), so the holes' masses may differ from these.", "The remaining notes are on the crystal's structure and ground state.", "Another structure of this formula, one built by analogy with a form of PbIn₂S₄, in space group Pnma, lies 38 meV per atom below the crystal.", "At its size, the gap in r²SCAN is typically 20 to 40% too narrow, by our tests, and can be under half the real one."]}, "run_times": {"this_property": ["r²SCAN single point with band energies, 2 runs (7 atoms, 144 k-points): 8 s (bands at 112 k-points) and 8 s (bands at 1 k-point) on 4 vCPUs (AMD EPYC).", "r²SCAN single point with band energies, 4 runs (7 atoms, 144 k-points): from 7 s (bands at 286 k-points) to 10 s (bands at 320 k-points) on 16 vCPUs (AMD EPYC), summing to 33 s.", "BoltzTraP2, band interpolation and Boltzmann transport (7 atoms, 2 bands, 607 irreducible k-points): 6 s on 4 vCPUs (Intel Xeon).", "Together these used 10 vCPU-minutes."]}}